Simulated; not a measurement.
{"formula": "Ge4SeS3", "space_group": "P-1", "property": "a dopant's or impurity's charge states, levels and formation energy", "of": {"defect": "interstitial Ti"}, "series": ["Guests between the atoms in Ge4SeS3 (P-1)", "Ti between the atoms in different crystals"], "results": {"r²SCAN+rVV10": {"method": {"name": "r²SCAN+rVV10 supercell at one k-point, searched from several starting structures in PBEsol, corrected for its size, and set against HSE06's band edges, with the energies of the states that are stable or nearly so from a larger supercell of 144 atoms at four k-points", "program": "VASP 6.6.1 for the supercells and the alignment of the band edges, and our DFT code for the host's permittivities, gap in HSE06 and competing phases, with our own scripts for the search, the relaxations and the size correction", "known_error": "As it's run here, against 10 measured levels of interstitials (all in Si or Ge), this method was 0.08 eV off on average, or 7% of the gap (18% at worst), where guessing mid-gap is 27% off. Any that it didn't find in the gap (2) count as at its edge. That passed our mark. The tests of the method as it's run here weren't blind: the calculation, and our rules for which values count, were refined after results on those cases had been seen, though nothing was fitted to them. Formation energies were checked only for 8 interstitial 3d metals in Si, and were 0.43 eV (16%) from measured ones on average, and mostly too low.", "formation_energies": "They are VASP's, all lowered by 0.04 eV, which is our DFT code's difference from it on single points at a charge of +1, each with its own elements. That is because VASP's PAW files here are lighter."}, "values": {"host_band_gap_in_HSE06_eV": 1.62, "stable_charges": null, "transition_levels": [{"charges": "+4/+3", "above_valence_band_eV": 0.16, "below_conduction_band_eV": 1.46}, {"charges": "+3/+2", "above_valence_band_eV": null, "below_conduction_band_eV": null}, {"charges": "+2/+1", "above_valence_band_eV": null, "below_conduction_band_eV": null}, {"charges": "+1/0", "above_valence_band_eV": null, "below_conduction_band_eV": null}, {"charges": "0/-1", "above_valence_band_eV": null, "below_conduction_band_eV": null}, {"charges": "-1/-2", "above_valence_band_eV": 1.38, "below_conduction_band_eV": 0.24}], "formation_energy_with_fermi_level_at_valence_band_top_eV": {"+4": -2.01, "+3": -1.86, "+2": null, "+1": -0.4, "0": null, "-1": 1.83, "-2": 3.21}, "formation_energy_with_fermi_level_in_mid_gap_eV": null, "growth_for_these_energies": {"chemical_potentials_from_elements_at_0_K_eV": {"Ti": 0.0}}, "unpaired_electrons": {"+4": 0, "+3": 1, "+2": 0, "+1": null, "0": 0, "-1": 1, "-2": 2}}, "bader_charges": {"method": "Bader's partition of r²SCAN+rVV10's density in our DFT code, on VASP's structures and spins, in units of e. They are usually much smaller than formal charges.", "by_the_cell's_charge": {"+4": {"guest": 1.7, "nearest_neighbours": [{"element": "Ge", "count": 2, "mean_charge": 0.69, "in_the_perfect_crystal": 0.83}, {"element": "Se", "count": 1, "mean_charge": -0.69, "in_the_perfect_crystal": -0.68}, {"element": "S", "count": 3, "mean_charge": -0.89, "in_the_perfect_crystal": -0.86}]}, "+3": {"guest": 1.58, "nearest_neighbours": [{"element": "Ge", "count": 2, "mean_charge": 0.69, "in_the_perfect_crystal": 0.83}, {"element": "Se", "count": 1, "mean_charge": -0.73, "in_the_perfect_crystal": -0.68}, {"element": "S", "count": 3, "mean_charge": -0.92, "in_the_perfect_crystal": -0.86}]}, "+1": {"guest": 1.55, "nearest_neighbours": [{"element": "Ge", "count": 2, "mean_charge": 0.54, "in_the_perfect_crystal": 0.83}, {"element": "Se", "count": 1, "mean_charge": -0.76, "in_the_perfect_crystal": -0.68}, {"element": "S", "count": 3, "mean_charge": -0.94, "in_the_perfect_crystal": -0.86}]}, "−1": {"guest": 1.49, "nearest_neighbours": [{"element": "Ge", "count": 3, "mean_charge": 0.47, "in_the_perfect_crystal": 0.84}, {"element": "Se", "count": 1, "mean_charge": -0.77, "in_the_perfect_crystal": -0.68}, {"element": "S", "count": 3, "mean_charge": -0.96, "in_the_perfect_crystal": -0.86}]}, "−2": {"guest": 1.36, "nearest_neighbours": [{"element": "Ge", "count": 3, "mean_charge": 0.43, "in_the_perfect_crystal": 0.84}, {"element": "Se", "count": 1, "mean_charge": -0.79, "in_the_perfect_crystal": -0.68}, {"element": "S", "count": 3, "mean_charge": -0.98, "in_the_perfect_crystal": -0.86}]}}}, "second_code": {"method": "Our DFT code repeated the stable states in r²SCAN+rVV10 as single points on VASP's structures and spins, with its own PAW files and its own energies of the elements. It then searched each for a lower electronic state, with the spin free and the atoms held. The structures, the band edges, any change in a larger supercell and any hydrogen-like estimate are taken from the first calculation, so those aren't checked.", "levels_above_valence_band": {"(+4/+3)": {"VASP_eV": 0.16, "dft_eV": 0.13, "difference_as_percent_of_the_gap": -1.4}, "(−1/−2)": {"VASP_eV": 1.38, "dft_eV": 1.38, "difference_as_percent_of_the_gap": 0.0}}, "search_by_charge": {"+4": "It found no state more than 0.05 eV lower.", "+3": "It found no state more than 0.05 eV lower.", "+1": "It found no state more than 0.05 eV lower.", "−1": "It found no state more than 0.05 eV lower.", "−2": "It found no state more than 0.05 eV lower."}}, "g0w0": {"method": "Our DFT code ran G₀W₀ from r²SCAN, without spin–orbit coupling, on the host's own cell, with a k-mesh of 3×3×2, and on the defect's closed shells, with the supercell's 64 sites and one k-point. A closed shell's quasiparticle gives the level with the atoms held, and our own code corrects that for the cell's size, taking its charge as a point. VASP's energy of the relaxation that follows is added where an electron leaves, and subtracted where one arrives. A level that takes several electrons at once is the mean of its steps. These levels weren't converged in the cell's size or checked against measurements, and a d or f level can depend strongly on the functional from which G₀W₀ starts.", "host's_gap_eV": 1.77, "levels": {"(+4/+3)": {"r²SCAN+rVV10's_level_as_percent_of_HSE06's_gap": 10, "G₀W₀'s_level_above_its_valence_band_eV": 0.28, "as_percent_of_its_gap": 16, "steps": [{"from_charge": 4, "to_charge": 3, "G₀W₀'s_level_with_the_atoms_held_eV": 0.43, "r²SCAN+rVV10's_relaxation_energy_eV": 0.14, "change_in_a_larger_supercell_eV": -0.01}]}}}}, "HSE06": {"method": {"name": "HSE06 supercell at one k-point, with the atoms relaxed from where r²SCAN+rVV10 left them after a search in PBEsol, and corrected for its size, with r²SCAN+rVV10's changes of energy in a larger supercell of 144 atoms at four k-points", "program": "Our DFT code, after the semilocal runs in VASP 6.6.1, with our own scripts for the search, the relaxations and the size correction", "known_error": "As it's run here, against 9 measured levels of interstitials (all in Si or Ge), this method was 0.13 eV off on average, or 12% of the gap (28% at worst), where guessing mid-gap is 26% off. Any that it didn't find in the gap (2) count as at its edge. That missed our pass mark, since it lacked over a fifth of the levels. It gave no value for 1 more. The tests of the method as it's run here weren't blind: the calculation, and our rules for which values count, were refined after results on those cases had been seen, though nothing was fitted to them."}, "values": {"host_band_gap_eV": 1.64, "stable_charges": null, "transition_levels": [{"charges": "+3/+1", "above_valence_band_eV": null, "below_conduction_band_eV": null}, {"charges": "+1/-1", "above_valence_band_eV": null, "below_conduction_band_eV": null}, {"charges": "-1/-2", "above_valence_band_eV": 1.48, "below_conduction_band_eV": 0.16}]}}, "DD-RSH-CAM": {"method": {"name": "DD-RSH-CAM supercell at one k-point, with the atoms relaxed from where r²SCAN+rVV10 left them after a search in PBEsol, and corrected for its size, with r²SCAN+rVV10's changes of energy in a larger supercell of 144 atoms at four k-points", "program": "Our DFT code, after the semilocal runs in VASP 6.6.1, with our own scripts for the search, the relaxations and the size correction", "known_error": "As it's run here, against 9 measured levels of interstitials (all in Si or Ge), this method was 0.23 eV off on average, or 20% of the gap (54% at worst), and mostly too high, where guessing mid-gap is 26% off. Any that it didn't find in the gap (2) count as at its edge. That missed our pass mark, since it lacked over a fifth of the levels. It gave no value for 1 more. The tests of the method as it's run here weren't blind: the calculation, and our rules for which values count, were refined after results on those cases had been seen, though nothing was fitted to them."}, "values": {"host_band_gap_eV": 1.57, "stable_charges": null, "transition_levels": [{"charges": "+3/+1", "above_valence_band_eV": null, "below_conduction_band_eV": null}, {"charges": "+1/-1", "above_valence_band_eV": null, "below_conduction_band_eV": null}, {"charges": "-1/-2", "above_valence_band_eV": null, "below_conduction_band_eV": null}]}}}, "agreement": "This defect has no settled list of stable charges in r²SCAN+rVV10, HSE06 or DD-RSH-CAM, so the functionals aren't compared on those, or on whether it has donor or acceptor levels. The one level that can be compared is (−1/−2): r²SCAN+rVV10 and HSE06 put it 85% and 90% of the way up their gaps, and differ by 5% of the gap. Levels that aren't settled in r²SCAN+rVV10, HSE06 and DD-RSH-CAM are left out of this comparison, and may differ more. These results aren't independent: the hybrids start from r²SCAN+rVV10's structures and spins, or from each other's, and try no other charge, and r²SCAN+rVV10 takes HSE06's band edges.", "explaining_quantities": {"about": "These are for the first supercell, and the charges that came out stable, except those whose energy is only an estimate. Each functional relaxes from the last one's structure, and stops once it's predicted to gain under 8 meV more (16 in r²SCAN, after its first step), so distances may be a few hundredths of an Å off its own minimum, or still the last one's. One k-point can split bonds that should be equal, by as much as 6% for a soft centre in a narrow gap, and so a splitting of that size doesn't show a real distortion. A guest's move off its site may be false too. Orbitals are Kohn–Sham ones at the supercell's one k-point, which misses the band edges, and count from that functional's own valence-band top with no correction for the cell's charge, so they aren't transition levels. The nearest atoms needn't all be bonded.", "host_band_edges_on_r²SCAN+rVV10's_structure_with_the_mean_potentials_aligned": {"r²SCAN+rVV10": {"valence_band_top_eV": 0.0, "conduction_band_bottom_eV": 1.24}, "HSE06": {"valence_band_top_eV": -0.19, "conduction_band_bottom_eV": 1.43}}, "host_static_permittivity_in_r²SCAN_principal_values": [16.8, 17.2, 20.9], "r²SCAN+rVV10": {"moments_and_shares": "within VASP's atomic spheres", "by_charge": {"+4": {"is_settled": false, "nearest_atoms_Å": {"S": [2.33, 2.41, 2.49], "Se": [2.65], "Ge": [2.71, 2.76, 2.89]}, "largest_move_of_a_host_atom_Å": 1.06, "the_cell's_moment_μB": 0, "highest_filled_orbital": {"eV": -0.24, "percent_on_the_guest": 3}, "lowest_empty_orbital": {"eV": 0.7, "percent_on_the_guest": 70}}, "+3": {"is_settled": false, "nearest_atoms_Å": {"S": [2.34, 2.51, 2.51], "Ge": [2.67, 2.73, 2.89], "Se": [2.69]}, "largest_move_of_a_host_atom_Å": 1.02, "the_cell's_moment_μB": 1, "moment_on_the_guest_μB": 0.77, "highest_filled_orbital": {"eV": 0.34, "percent_on_the_guest": 71}, "lowest_empty_orbital": {"eV": 1.0, "percent_on_the_guest": 60}}, "+1": {"is_settled": false, "nearest_atoms_Å": {"S": [2.36, 2.44, 2.48], "Ge": [2.65, 2.72], "Se": [2.79]}, "largest_move_of_a_host_atom_Å": 1.13, "the_cell's_moment_μB": 1, "moment_on_the_guest_μB": 0.79, "highest_filled_orbital": {"eV": 0.43, "percent_on_the_guest": 64}, "lowest_empty_orbital": {"eV": 1.01, "percent_on_the_guest": 54}}, "-1": {"is_settled": false, "nearest_atoms_Å": {"S": [2.47, 2.48, 2.63], "Ge": [2.61, 2.63, 2.81], "Se": [2.75]}, "largest_move_of_a_host_atom_Å": 1.19, "the_cell's_moment_μB": 1, "moment_on_the_guest_μB": 0.7, "highest_filled_orbital": {"eV": 0.65, "percent_on_the_guest": 59}, "lowest_empty_orbital": {"eV": 1.1, "percent_on_the_guest": 68}}, "-2": {"is_settled": false, "nearest_atoms_Å": {"S": [2.51, 2.54, 2.71], "Ge": [2.57, 2.58, 2.72], "Se": [2.79]}, "largest_move_of_a_host_atom_Å": 1.22, "the_cell's_moment_μB": 2, "moment_on_the_guest_μB": 1.16, "highest_filled_orbital": {"eV": 0.83, "percent_on_the_guest": 67}, "lowest_empty_orbital": {"eV": 1.27, "percent_on_the_guest": 6}}}}, "HSE06": {"moments_and_shares": "Hirshfeld's and Voronoi's, in our DFT code", "by_charge": {"+3": {"is_settled": false, "nearest_atoms_Å": {"S": [2.37, 2.49, 2.49], "Se": [2.68], "Ge": [2.71, 2.74, 2.91]}, "largest_move_of_a_host_atom_Å": 1.06, "the_cell's_moment_μB": 1, "moment_on_the_guest_μB": 0.86, "highest_filled_orbital": {"eV": -0.13, "percent_on_the_guest": 20}, "lowest_empty_orbital": {"eV": 1.59, "percent_on_the_guest": 20}}, "+1": {"is_settled": false, "nearest_atoms_Å": {"S": [2.38, 2.45, 2.48], "Ge": [2.67, 2.71], "Se": [2.78]}, "largest_move_of_a_host_atom_Å": 1.17, "the_cell's_moment_μB": 1, "moment_on_the_guest_μB": 0.88, "highest_filled_orbital": {"eV": 0.37, "percent_on_the_guest": 7}, "lowest_empty_orbital": {"eV": 1.5, "percent_on_the_guest": 18}}, "-1": {"is_settled": false, "nearest_atoms_Å": {"S": [2.41, 2.56, 2.62], "Ge": [2.62, 2.66, 2.85], "Se": [2.78]}, "largest_move_of_a_host_atom_Å": 1.23, "the_cell's_moment_μB": 1, "moment_on_the_guest_μB": 0.89, "highest_filled_orbital": {"eV": 0.51, "percent_on_the_guest": 7}, "lowest_empty_orbital": {"eV": 1.62, "percent_on_the_guest": 15}}, "-2": {"is_settled": false, "nearest_atoms_Å": {"S": [2.52, 2.57, 2.71], "Ge": [2.6, 2.6, 2.78], "Se": [2.78]}, "largest_move_of_a_host_atom_Å": 1.23, "the_cell's_moment_μB": 2, "moment_on_the_guest_μB": 1.42, "highest_filled_orbital": {"eV": 0.69, "percent_on_the_guest": 45}, "lowest_empty_orbital": {"eV": 1.68, "percent_on_the_guest": 2}}}}, "DD-RSH-CAM": {"moments_and_shares": "Hirshfeld's and Voronoi's, in our DFT code", "by_charge": {"+3": {"is_settled": false, "nearest_atoms_Å": {"S": [2.38, 2.48, 2.49], "Se": [2.68], "Ge": [2.73, 2.76, 2.94]}, "largest_move_of_a_host_atom_Å": 1.06, "the_cell's_moment_μB": 1, "moment_on_the_guest_μB": 0.9, "highest_filled_orbital": {"eV": -0.17, "percent_on_the_guest": 2}, "lowest_empty_orbital": {"eV": 1.6, "percent_on_the_guest": 7}}, "+1": {"is_settled": false, "nearest_atoms_Å": {"S": [2.39, 2.45, 2.48], "Ge": [2.7, 2.74], "Se": [2.77]}, "largest_move_of_a_host_atom_Å": 1.17, "the_cell's_moment_μB": 1, "moment_on_the_guest_μB": 0.91, "highest_filled_orbital": {"eV": 0.37, "percent_on_the_guest": 6}, "lowest_empty_orbital": {"eV": 1.5, "percent_on_the_guest": 10}}, "-1": {"is_settled": false, "nearest_atoms_Å": {"S": [2.4, 2.57, 2.62], "Ge": [2.65, 2.68, 2.89], "Se": [2.78]}, "largest_move_of_a_host_atom_Å": 1.23, "the_cell's_moment_μB": 1, "moment_on_the_guest_μB": 0.94, "highest_filled_orbital": {"eV": 0.54, "percent_on_the_guest": 6}, "lowest_empty_orbital": {"eV": 1.61, "percent_on_the_guest": 9}}, "-2": {"is_settled": false, "nearest_atoms_Å": {"S": [2.53, 2.57, 2.7], "Ge": [2.64, 2.64, 2.84], "Se": [2.78]}, "largest_move_of_a_host_atom_Å": 1.22, "the_cell's_moment_μB": 2, "moment_on_the_guest_μB": 1.51, "highest_filled_orbital": {"eV": 0.63, "percent_on_the_guest": 5}, "lowest_empty_orbital": {"eV": 1.66, "percent_on_the_guest": 1}}}}}, "structure": {"host": {"relaxed_in": "r²SCAN+rVV10", "relaxed_by": "our DFT code", "cell": {"a": 5.773, "b": 5.773, "c": 11.269, "alpha": 101.96, "beta": 101.63, "gamma": 101.46}, "sites": [["Ge", "2i", 0.1141, 0.2519, 0.1172], ["Ge", "2i", 0.2436, 0.6238, 0.6297], ["Ge", "2i", 0.2426, 0.8629, 0.371], ["Ge", "2i", 0.3783, 0.2491, 0.8775], ["Se", "2i", 0.299, 0.2985, 0.3499], ["S", "2i", 0.1939, 0.2135, 0.657], ["S", "2i", 0.2077, 0.6946, 0.1495], ["S", "2i", 0.2966, 0.8087, 0.8512]], "starting_structure": "an ordered model of a disordered alloy, made by putting other elements into a structure from the Materials Project or the Crystallography Open Database and relaxing it with the learned potential PET-OMat"}, "defect_in_r²SCAN+rVV10": {"supercell_vectors_Å": [[2.353, -11.303, 0.0], [-11.546, -0.059, -0.001], [-3.515, 2.827, -10.665]], "the_16_nearest_atoms_from_the_guest_by_charge_Å": {"+4, not settled": [["S", 1.74, -1.55, 0.01], ["S", -1.95, 1.41, -0.13], ["S", 0.99, 1.24, 1.91], ["Se", -1.2, -1.27, 1.99], ["Ge", 0.71, 2.33, -1.2], ["Ge", -2.16, -1.25, -1.18], ["Ge", 0.54, -0.49, -2.8], ["Ge", 0.91, -0.76, 3.22], ["Ge", -2.39, 1.79, 2.32], ["S", 3.91, 1.42, -0.03], ["Ge", 4.08, -0.98, -0.37], ["S", 2.81, 0.04, -3.19], ["S", -0.7, 2.94, -3.02], ["S", -0.64, -4.23, -0.04], ["S", 0.49, -2.81, -3.2], ["S", -3.07, 0.0, -3.04]], "+3, not settled": [["S", 1.75, -1.56, 0.01], ["S", 0.93, 1.27, 1.95], ["S", -2.07, 1.42, -0.15], ["Ge", 0.66, 2.31, -1.17], ["Se", -1.24, -1.29, 2.0], ["Ge", -2.22, -1.15, -1.11], ["Ge", 0.52, -0.48, -2.8], ["Ge", 0.88, -0.76, 3.21], ["Ge", -2.45, 1.75, 2.27], ["S", 3.85, 1.41, -0.03], ["Ge", 4.04, -1.01, -0.39], ["S", 2.78, 0.05, -3.2], ["S", -0.73, 2.95, -3.0], ["S", 0.45, -2.8, -3.19], ["S", -0.66, -4.23, -0.03], ["Ge", 1.75, -3.95, -0.28]], "+1, not settled": [["S", -1.99, 1.27, 0.12], ["S", 0.9, 1.13, -1.97], ["S", 1.68, -1.82, 0.18], ["Ge", 1.93, 1.11, 1.44], ["Ge", -0.48, -2.48, 1.0], ["Se", -1.18, -1.6, -1.96], ["Ge", -0.66, 0.25, 2.95], ["Ge", -1.15, 0.66, -3.08], ["Ge", 2.01, -2.16, -2.23], ["S", 0.47, 3.99, 0.15], ["Ge", -1.92, 3.65, 0.49], ["S", 3.96, 1.36, 0.3], ["S", -0.57, 2.6, 3.31], ["Ge", 0.79, 3.58, -2.21], ["S", 2.86, -0.28, 3.2], ["Ge", -4.34, 0.76, 0.48]], "-1, not settled": [["S", -1.94, 1.51, 0.23], ["S", 1.87, -1.62, 0.16], ["Ge", 0.93, 2.13, -1.19], ["S", 1.21, 1.12, 2.05], ["Ge", -1.9, -1.4, -1.16], ["Se", -1.0, -1.46, 2.11], ["Ge", 0.76, -0.62, -2.63], ["Ge", 1.38, -1.14, 2.74], ["Ge", -2.14, 1.56, 2.56], ["S", -2.88, -0.14, -2.95], ["S", -0.49, 2.83, -3.01], ["S", 0.7, -2.95, -2.94], ["S", 0.76, 4.16, 0.04], ["S", 3.03, -0.08, -2.95], ["S", -3.91, -1.77, 0.06], ["S", 4.17, 1.24, 0.1]], "-2, not settled": [["S", -1.96, 1.54, 0.34], ["S", 1.93, -1.63, 0.27], ["Ge", 0.88, 2.12, -1.18], ["Ge", -1.88, -1.32, -1.16], ["S", 1.25, 1.13, 2.12], ["Ge", 0.76, -0.62, -2.54], ["Se", -0.98, -1.45, 2.17], ["Ge", 1.42, -1.13, 2.8], ["Ge", -2.11, 1.6, 2.65], ["S", -2.92, -0.11, -2.94], ["S", -0.5, 2.87, -2.99], ["S", 0.72, -2.96, -2.89], ["S", 3.05, -0.07, -2.91], ["S", 0.76, 4.17, 0.09], ["S", -3.89, -1.76, 0.11], ["S", 4.19, 1.24, 0.18]]}}}, "notes": {"on all the methods": ["Charges from +4 to −2 were calculated, in a supercell of 64 atoms whose images lie 11.5 Å apart. There, at one mean-value k-point, away from Γ, VASP relaxed 298 defect structures with PBEsol, and then, with r²SCAN+rVV10, the best at each charge that the defect held. A relaxation stops, often at its first step in the second functional, once it is predicted to gain under 4 meV more in the first or 8 meV in the second (16 after its first step), and that gain is counted. One that runs out of steps may have up to 50 meV left. The size correction (after Kumagai and Oba) uses a static permittivity of 17 to 21 by axis. Of the structures in PBEsol, 168 began from random places, at charges of +4, +3, +2, +1, 0, −1 and −2, and six of these came to no usable end. An earlier best structure at each such charge was also relaxed further in PBEsol, towards a tolerance of 0.2 meV. Where PBEsol left other forms near the best there, the lowest few were relaxed in r²SCAN+rVV10 too. Last, nine in PBEsol began from the best structure of a nearby charge. That stage, with its finds carried to nearby charges, lowered the first supercell's own state by 0.16 eV at +1 and 0.34 eV at −1. Since the first supercell's size can decide between close structures, three more of them, at charges of +4, +3 and −2, were relaxed in r²SCAN+rVV10 in a larger one too. For the charge −2 such a structure lies 0.42 eV (26% of HSE06's gap) below the earlier choice there, and 0.53 eV below it in the first supercell. It takes that one's place in both cells. A structure that was replaced didn't go on to the hybrids, in which it could be the lower.", "Only its likeliest places and some random ones were calculated, so a lower one may have been missed.", "A guest that takes a host atom's site, and leaves that atom between the others, can count as this defect too, but the search often misses such forms. The values aren't compared with those of the two as separate defects, which may cost less.", "Only the nearest neighbours are listed, so longer bonds may be left out.", "Every value leaves out spin–orbit coupling, which in r²SCAN+rVV10 hardly changes the host's gap.", "The host was relaxed with its symmetry kept. On a coarser k-mesh that both codes took, VASP's gap with the supercell's PAW files differs from our DFT code's in HSE06 by +0.005 eV (+0.3%), and in DD-RSH-CAM by +0.045 eV (+2.9%). The conduction-band bottom is set by our DFT code's gap, so depths below it from VASP's cells would change by as much against VASP's own.", "DD-RSH-CAM's share of exact exchange comes from the electronic permittivity in r²SCAN, and wasn't made self-consistent. Fitted to the screening in the random-phase approximation on r²SCAN's bands, its inverse range is 1.26 Å⁻¹.", "The search can still miss a lower structure. In 91 settled defects of a random sample, twelve further random starting structures at each charge that they held lowered the least energy at some Fermi level by over 0.1 eV in 11, in r²SCAN's first supercell. The median of those falls was 0.4 eV (17% of the gap), and the largest 1.9 eV. Counting unstable charges too, 27 of 424 states fell by over 0.1 eV. This record's search had one more round than was tested there, and how often that still misses a structure wasn't measured.", "At a charge of +1 and −1, the search's last stage replaced its earlier state, for a gain of under 0.5 eV. That earlier state could still be the lower in a larger supercell or a hybrid.", "To scale any error here, 0.1 eV is 6.2% of this crystal's gap in HSE06. The tests and other runs of ours that the methods' notes cite mostly used earlier builds of the programs."], "on r²SCAN+rVV10": ["Aligned by the mean electrostatic potential, HSE06's valence-band top lies 0.19 eV below r²SCAN+rVV10's, and its conduction-band bottom 0.19 eV above r²SCAN+rVV10's, whose gap is 1.24 eV with the supercell's settings. Unless it is said below, a deep level stays put while those edges move, so its depth changes by that edge's shift.", "With r²SCAN+rVV10, VASP also relaxed the states that are stable or nearly so in a larger supercell, of 144 atoms whose images lie 15.3 Å apart, and corrected them likewise. That changed their energies by +0.21 eV at +4, +0.21 eV at +3, +0.10 eV at +2, +0.07 eV at +1, +0.30 eV at 0, +0.22 eV at −1 and +0.25 eV at −2. In that cell they and the perfect crystal were last relaxed with four k-points in place of one, which by itself changed their energies by up to 0.07 eV. The results include those changes, while the structures and the relaxation that follows a capture are the first cell's. Any other charge takes the change of the nearest one that was repeated, or of that one's earlier structure where the larger cell chose another. Counting from the valence-band top, and with the structures that the larger cell chose, the first cell alone gave (+4/+3) at 0.16 eV; (+3/+1) at 0.80 eV; (+1/−1) at 1.04 eV; (−1/−2) at 1.35 eV. Not all of that is settled.", "At a charge of +4, it has 3 S at 2.33 to 2.49 Å, 1 Se at 2.65 Å and 2 Ge at 2.71 to 2.76 Å, and 3 Ge atoms have moved 1.0 to 1.1 Å off their sites. At a charge of +3, with one unpaired electron and 80% of the atoms' spin on one Ti, it has 3 S at 2.34 to 2.51 Å, 2 Ge at 2.67 to 2.73 Å and 1 Se at 2.69 Å, and 3 Ge atoms have moved 0.9 to 1.0 Å off their sites. At a charge of +1, with one unpaired electron and 79% of the atoms' spin on one Ti, it has 3 S at 2.36 to 2.48 Å, 2 Ge at 2.65 to 2.72 Å and 1 Se at 2.79 Å, and 2 Ge atoms have moved 0.9 to 1.1 Å away from it. At a charge of −1, with one unpaired electron and 81% of the atoms' spin on one Ti, it has 3 S at 2.47 to 2.63 Å, 3 Ge at 2.61 to 2.81 Å and 1 Se at 2.75 Å, and 2 Ge atoms have moved 1.1 to 1.2 Å away from it. At a charge of −2, with two unpaired electrons and 78% of the atoms' spin on one Ti, it has 3 S at 2.51 to 2.71 Å, 3 Ge at 2.57 to 2.72 Å and 1 Se at 2.79 Å, and 2 Ge atoms have moved 1.1 to 1.2 Å off their sites.", "At a charge of +2 it or the atoms near it can rearrange, but the best such structure that was found misses being stable by 0.11 eV where it comes nearest: it has 3 S at 2.28 to 2.34 Å, 1 Ge at 2.57 Å and 1 Se at 2.69 Å, and one Ge atom has moved 1.3 Å away from it.", "The following capture's numbers are only for information, and aren't settled, since the energy of one of its two charges isn't. At a charge of +2 the defect can capture a hole from the valence-band top, which frees 0.84 eV. The atoms then rearrange, by 27.0 amu^½ Å in mass-weighted distance, and give 0.85 eV to phonons, which is more than that, so it gives off no light. Of that relaxation, 0.16 eV is the correction for the cell's size, mostly for the ions' polarisation beyond it. The motion and its forces are only those within the cell. An atom moves by 1.5 Å or more, even to the nearest copy of the final structure. Any error in HSE06's gap passes into these energies. So this capture's relaxation probably includes a step from one well to another, which one pair of parabolas doesn't describe, and no phonon energy, Huang–Rhys factor, barrier or width is given. This capture is at the level (+3/+2), 0.84 eV above the valence-band top and 0.78 eV below the conduction-band bottom. That isn't among the levels above, since the state at a charge of +2 misses being stable by 0.11 eV where it comes nearest. In that state, it has 3 S at 2.28 to 2.34 Å, 1 Ge at 2.57 Å and 1 Se at 2.69 Å, and one Ge atom has moved 1.3 Å away from it.", "Where Ti has a partly filled d or f shell, its levels are less sure, since r²SCAN misplaces such a shell. The spin isn't settled, since in the first supercell, with three unpaired electrons the charge of +1 lies only about 0.14 eV higher than with one. At a charge of 0 the search's last stage found a form 0.2 eV lower in PBEsol. It isn't counted, since it moved atoms too far out for this cell, may have distorted the crystal as a whole, or didn't settle in r²SCAN+rVV10, so such a state isn't ruled out, and the energy and levels at that charge may be off by as much. That near the valence-band top, and at so high a charge, (+4/+3) may not lie in the gap at all, given the error of the correction for the cell's size. That near the conduction-band bottom, and at so high a charge, (−1/−2) may not lie in the gap at all, given the error of the correction for the cell's size.", "The closed shell at a charge of +2 came out unstable beside a stable open one, from whose structure it may not have been started. So a lower form or spin of it may have been missed, and its energy and levels aren't settled. At a charge of 0 a lower form was found that couldn't be counted, so its energy and levels aren't settled. That charge may be the lowest in mid-gap, so the energy there isn't settled.", "These numbers aren't settled, and are only for information. The charges that came out stable are +4, +3, +1, −1 and −2. With the Fermi level at the valence-band top, the formation energy came out at −1.02 eV at a charge of +2 and 0.95 eV at 0. Counted from the valence-band top, the runs put the level (+3/+1) at 0.73 eV and the level (+1/−1) at 1.12 eV. In mid-gap the formation energy came out at 0.40 eV.", "The level (+4/+3) lies inside r²SCAN's own valence band, and would leave the gap if it moved with that edge to HSE06's. Its structure at a charge of 0 isn't described here, and may differ by bonds that are broken or made.", "The formation energies count from the elements at 0 K, and not from a real growth, since a compound that limits that is held out so that predictions can be checked on it. So they don't tell how readily the defect forms, and may be below zero."], "on HSE06": ["Our DFT code then relaxed the perfect cell and twelve of the defect's structures in HSE06, on the same lattice but without dispersion forces. The perfect cell's atoms moved by up to 0.02 Å, which gained 0.02 eV, and the defect's structures were given the same moves beforehand. The valence-band top and the gap of 1.64 eV are HSE06's by our DFT code for the crystal's own cell, whose atoms were relaxed likewise, but on a k-mesh and with its symmetry kept. That widened the gap by 0.02 eV.", "The study in r²SCAN has these doubts. The closed shell at a charge of +2 came out unstable beside a stable open one, from whose structure it may not have been started. So a lower form or spin of it may have been missed, and its energy and levels aren't settled. At a charge of 0 a lower form was found that couldn't be counted, so its energy and levels aren't settled. That charge may be the lowest in mid-gap, so the energy there isn't settled. The hybrid started only from its structures, so a level beside a charge of +2 and 0 isn't settled here either.", "At each structure's end our DFT code searched for a lower electronic state, with the net spin free. The atoms were held in that search, so it can miss a state that is lower only once they have moved. For the states that count it found none more than 0.03 eV lower.", "With r²SCAN+rVV10, VASP also relaxed the states that are stable or nearly so in a larger supercell, of 144 atoms whose images lie 15.3 Å apart, and corrected them likewise. That changed their energies by +0.21 eV at +4, +0.21 eV at +3, +0.10 eV at +2, +0.07 eV at +1, +0.30 eV at 0, +0.22 eV at −1 and +0.25 eV at −2. In that cell they and the perfect crystal were last relaxed with four k-points in place of one, which by itself changed their energies by up to 0.07 eV. HSE06 wasn't run in that cell, and its energies at those charges are given the same changes. Any other charge takes the change of the nearest one that was repeated, or of that one's earlier structure where the larger cell chose another.", "As the Fermi level rises through the gap, the defect's charge seems to go from +3 to +1, then −1, then −2. (+3/+1) isn't settled, and came out 0.79 eV above the valence-band top and 0.85 eV below the conduction-band bottom. It takes more than one electron at once (negative U), and there the charge +2 lies 0.29 eV higher. (+1/−1) isn't settled, and came out 1.17 eV above the valence-band top and 0.47 eV below the conduction-band bottom. It takes more than one electron at once (negative U), and there the charge 0 lies 0.40 eV higher. (−1/−2) lies 1.48 eV above the valence-band top and 0.16 eV below the conduction-band bottom.", "Counting from the valence-band top, the study from r²SCAN+rVV10's energies, in HSE06's gap of 1.62 eV on r²SCAN's structure, has (+4/+3) at 0.16 eV; (+3/+1) at 0.73 eV; (+1/−1) at 1.12 eV; (−1/−2) at 1.38 eV. Not all of that study's levels are settled.", "At a charge of +3, with one unpaired electron and 81% of the atoms' spin on one Ti, it has 3 S at 2.37 to 2.49 Å, 1 Se at 2.68 Å and 2 Ge at 2.71 to 2.74 Å, and 3 Ge atoms have moved 0.9 to 1.1 Å off their sites. At a charge of +1, with one unpaired electron and 84% of the atoms' spin on one Ti, it has 3 S at 2.38 to 2.48 Å, 2 Ge at 2.67 to 2.71 Å and 1 Se at 2.78 Å, and one Ge atom has moved 1.2 Å away from it. At a charge of −1, with one unpaired electron and 81% of the atoms' spin on one Ti, it has 3 S at 2.41 to 2.62 Å, 3 Ge at 2.62 to 2.85 Å and 1 Se at 2.78 Å, and 2 Ge atoms have moved 1.1 to 1.2 Å away from it. At a charge of −2, with two unpaired electrons and 69% of the atoms' spin on one Ti, it has 3 S at 2.52 to 2.71 Å, 3 Ge at 2.60 to 2.78 Å and 1 Se at 2.78 Å, and 2 Ge atoms have moved 1.1 to 1.2 Å away from it.", "At a charge of 0 it can rearrange, but the best such structure that was found misses being stable by 0.40 eV where it comes nearest: it has 3 S at 2.32 to 2.53 Å, 3 Ge at 2.71 to 2.79 Å and 1 Se at 2.89 Å, and 2 Ge atoms have moved 1.1 to 1.3 Å off their sites.", "The defect's own relaxation in HSE06 gained 0.04 eV at +4, 0.03 eV at +3, 0.16 eV at +2, 0.07 eV at +1, 0.07 eV at 0, 0.06 eV at −1 and 0.05 eV at −2.", "The following capture's numbers are only for information, and aren't settled, since one of its two states isn't counted as stable. At a charge of 0 the defect can capture an electron from the conduction-band bottom, which frees 0.87 eV. The atoms then rearrange, by 34.4 amu^½ Å in mass-weighted distance, and give 0.48 eV to phonons, so the emission peaks at 0.39 eV. Of that relaxation, 0.17 eV is the correction for the cell's size, mostly for the ions' polarisation beyond it. The motion and its forces are only those within the cell. An atom moves by 1.5 Å or more, even to the nearest copy of the final structure. Any error in HSE06's gap passes into these energies. So this capture's relaxation probably includes a step from one well to another, which one pair of parabolas doesn't describe, and no phonon energy, Huang–Rhys factor, barrier or width is given. This capture is at the level (0/−1), 0.76 eV above the valence-band top and 0.87 eV below the conduction-band bottom. That isn't among the levels above, since the state at a charge of 0 misses being stable by 0.40 eV where it comes nearest. In that state, it has 3 S at 2.32 to 2.53 Å, 3 Ge at 2.71 to 2.79 Å and 1 Se at 2.89 Å, and 2 Ge atoms have moved 1.1 to 1.3 Å off their sites.", "Where Ti has a partly filled d or f shell, its levels are less sure, since its starting structures and spins come from semilocal functionals, and a hybrid too can misplace such a shell. At a charge of 0 the search's last stage found a form 0.2 eV lower in PBEsol. It isn't counted, since it moved atoms too far out for this cell, may have distorted the crystal as a whole, or didn't settle in r²SCAN+rVV10, so such a state isn't ruled out, and the energy and levels at that charge may be off by as much. That near the conduction-band bottom, and at so high a charge, (−1/−2) may not lie in the gap at all, given the error of the correction for the cell's size."], "on DD-RSH-CAM": ["Our DFT code then relaxed the perfect cell and twelve of the defect's structures in DD-RSH-CAM, on the same lattice but without dispersion forces. The perfect cell's atoms moved by up to 0.01 Å, which gained 0.01 eV, and the defect's structures were given the same moves beforehand. The valence-band top and the gap of 1.57 eV are DD-RSH-CAM's by our DFT code for the crystal's own cell, whose atoms were relaxed likewise, but on a k-mesh and with its symmetry kept. That widened the gap by 0.01 eV. DD-RSH-CAM's share of exact exchange falls from 100% at short range to 9% at long range, which is the inverse of the crystal's electronic permittivity, and is half way between at 0.4 Å.", "The study in r²SCAN has these doubts. The closed shell at a charge of +2 came out unstable beside a stable open one, from whose structure it may not have been started. So a lower form or spin of it may have been missed, and its energy and levels aren't settled. At a charge of 0 a lower form was found that couldn't be counted, so its energy and levels aren't settled. That charge may be the lowest in mid-gap, so the energy there isn't settled. The hybrid started only from its structures, so a level beside a charge of +2 and 0 isn't settled here either.", "At each structure's end our DFT code searched for a lower electronic state, with the net spin free. The atoms were held in that search, so it can miss a state that is lower only once they have moved. For the states that count it found none more than 0.03 eV lower.", "With r²SCAN+rVV10, VASP also relaxed the states that are stable or nearly so in a larger supercell, of 144 atoms whose images lie 15.3 Å apart, and corrected them likewise. That changed their energies by +0.21 eV at +4, +0.21 eV at +3, +0.10 eV at +2, +0.07 eV at +1, +0.30 eV at 0, +0.22 eV at −1 and +0.25 eV at −2. In that cell they and the perfect crystal were last relaxed with four k-points in place of one, which by itself changed their energies by up to 0.07 eV. DD-RSH-CAM wasn't run in that cell, and its energies at those charges are given the same changes. Any other charge takes the change of the nearest one that was repeated, or of that one's earlier structure where the larger cell chose another.", "As the Fermi level rises through the gap, the defect's charge seems to go from +3 to +1, then −1, then −2. (+3/+1) isn't settled, and came out 0.79 eV above the valence-band top and 0.78 eV below the conduction-band bottom. It takes more than one electron at once (negative U), and there the charge +2 lies 0.24 eV higher. (+1/−1) isn't settled: at a charge of 0, a further electron may well be held like the one before it, but this method can't show by how much. Whatever that state's energy, the charges +1 and −1 cross 1.19 eV above the valence-band top and 0.38 eV below the conduction-band bottom, so the donor level is at least that deep. The charge of −1 may not be stable at all, since the state at a charge of 0 may lie lower. (−1/−2) isn't settled, and came out 1.48 eV above the valence-band top and 0.10 eV below the conduction-band bottom.", "Counting from the valence-band top, the study from r²SCAN+rVV10's energies, in HSE06's gap of 1.6 eV, has (+4/+3) at 0.16 eV; (+3/+1) at 0.73 eV; (+1/−1) at 1.12 eV; (−1/−2) at 1.38 eV. That puts (+4/+3) 1.46 eV, (+3/+1) 0.89 eV, (+1/−1) 0.50 eV and (−1/−2) 0.24 eV below HSE06's conduction-band bottom. Not all of that study's levels are settled.", "At a charge of +3, with one unpaired electron and 85% of the atoms' spin on one Ti, it has 3 S at 2.38 to 2.49 Å, 1 Se at 2.68 Å and 2 Ge at 2.73 to 2.76 Å, and 3 Ge atoms have moved 0.9 to 1.1 Å off their sites. At a charge of +1, with one unpaired electron and 86% of the atoms' spin on one Ti, it has 3 S at 2.39 to 2.48 Å, 2 Ge at 2.70 to 2.74 Å and 1 Se at 2.77 Å, and 2 Ge atoms have moved 0.9 to 1.2 Å away from it. At a charge of −1, with one unpaired electron and 84% of the atoms' spin on one Ti, it has 3 S at 2.40 to 2.62 Å, 3 Ge at 2.65 to 2.89 Å and 1 Se at 2.78 Å, and 2 Ge atoms have moved 1.1 to 1.2 Å away from it. At a charge of −2, with two unpaired electrons and 74% of the atoms' spin on one Ti, it has 3 S at 2.53 to 2.70 Å, 3 Ge at 2.64 to 2.84 Å and 1 Se at 2.78 Å, and 2 Ge atoms have moved 1.1 to 1.2 Å away from it.", "At a charge of 0 it can rearrange, but the best such structure that was found misses being stable by 0.51 eV where it comes nearest: it has 3 S at 2.32 to 2.52 Å, 3 Ge at 2.72 to 2.78 Å and 1 Se at 2.89 Å, and 2 Ge atoms have moved 1.1 to 1.3 Å off their sites.", "The defect's own relaxation in DD-RSH-CAM gained 0.03 eV at +4, 0.04 eV at +3, 0.23 eV at +2, 0.07 eV at +1, 0.06 eV at 0, 0.07 eV at −1 and 0.07 eV at −2.", "The following capture's numbers are only for information, and aren't settled, since one of its two states isn't counted as stable. At a charge of +2 the defect can capture an electron from the conduction-band bottom, which frees 1.02 eV. Its luminescence isn't settled, since with the atoms held the charge of +1 didn't stay on the defect, so these numbers are only for information. The atoms then rearrange, by 26.3 amu^½ Å in mass-weighted distance, and give 0.67 eV to phonons, so the emission peaks at 0.36 eV. An atom moves by 1.5 Å or more, even to the nearest copy of the final structure. Any error in DD-RSH-CAM's gap passes into these energies. So this capture's relaxation may include a step from one well to another, which one pair of parabolas doesn't describe, and no phonon energy, Huang–Rhys factor, barrier or width is given. This capture is at the level (+2/+1), 0.55 eV above the valence-band top and 1.02 eV below the conduction-band bottom. That isn't among the levels above, since the state at a charge of +2 misses being stable by 0.24 eV where it comes nearest. In that state, with two unpaired electrons and 73% of the atoms' spin on one Ti, it has 3 S at 2.38 to 2.45 Å, 1 Se at 2.74 Å and 2 Ge at 2.80 to 2.89 Å, and one Ge atom has moved 1.2 Å away from it.", "Where Ti has a partly filled d or f shell, its levels are less sure, since its starting structures and spins come from semilocal functionals, and a hybrid too can misplace such a shell. At a charge of 0 the search's last stage found a form 0.2 eV lower in PBEsol. It isn't counted, since it moved atoms too far out for this cell, may have distorted the crystal as a whole, or didn't settle in r²SCAN+rVV10, so such a state isn't ruled out, and the energy and levels at that charge may be off by as much. That near the conduction-band bottom, and at so high a charge, (−1/−2) may not lie in the gap at all, given the error of the correction for the cell's size.", "These further numbers aren't settled. By DD-RSH-CAM's own states, at +4, +3, +2, +1, 0, −1 and −2, (+1/0) lies 0.13 eV inside the conduction band."]}, "run_times": ["HSE06 single point, with a search for lower states, in our DFT code, 2 runs (64 to 65 atoms): 227 to 1,268 s each on 8 vCPUs (AMD EPYC, Intel Xeon).", "HSE06 relaxation, with a search for lower states, in our DFT code, 14 runs (64 to 65 atoms): 441 to 3,972 s each on 8 vCPUs (AMD EPYC, Intel Xeon).", "HSE06 band edges of the host in our DFT code, 2 runs (16 atoms): 45 to 98 s each on 16 vCPUs (Intel Xeon).", "HSE06 relaxation of the host's own cell in our DFT code (16 atoms): 64 s on 8 vCPUs (Intel Xeon).", "DD-RSH-CAM single point, with a search for lower states, in our DFT code, 2 runs (64 to 65 atoms): 594 to 2,207 s each on 8 vCPUs (Intel Xeon).", "DD-RSH-CAM relaxation, with a search for lower states, in our DFT code, 14 runs (64 to 65 atoms): 649 to 5,508 s each on 8 vCPUs (AMD EPYC, Intel Xeon).", "DD-RSH-CAM band edges of the host in our DFT code, 2 runs (16 atoms): 66 to 135 s each on 16 vCPUs (Intel Xeon).", "DD-RSH-CAM relaxation of the host's own cell in our DFT code (16 atoms): 215 s on 8 vCPUs (Intel Xeon).", "HSE06 single point of a reference in our DFT code (2 atoms): 21 s on 8 vCPUs (AMD EPYC).", "r²SCAN+rVV10 single point, with a search for lower states, in our DFT code, 6 runs (64 to 65 atoms): 84 to 126 s each on 8 vCPUs (AMD EPYC).", "r²SCAN+rVV10 single point of a reference in our DFT code (2 atoms): 7 s on 8 vCPUs (AMD EPYC).", "G₀W₀ of the host in our DFT code (16 atoms): 107 s on 16 vCPUs (Intel Xeon).", "G₀W₀ of a doped supercell in our DFT code, 3 runs (65 atoms): 96 to 97 s each on 16 vCPUs (AMD EPYC, Intel Xeon)."]}